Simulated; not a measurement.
{"series": "Loss of a proton from M(I) with 1 × sulfate, at a net charge of 0", "what_changes": "the element M", "about": "These values are gathered from the members' own records, and the series may have further members that aren't given here. A pair of members is compared in the methods that have both. The methods disagree on it if two put it in opposite orders, each by more than any stated margin, and it's otherwise too close to tell if one is within that margin. Signs are counted likewise. A percentage is null where the mean size is within the margin. Agreement between methods doesn't show that they're right.", "quantities": [{"quantity": "pKa, with 12 outer waters", "methods_and_checks": ["Single points in def2-TZVPD and SMD water, with any CCSD(T) in a local approximation (DLPNO) and near its basis limit, on B3LYP-D4's structures and vibrations of the lowest forms that a learned potential proposed, at 25 °C. Any CCSD(T) has ωB97M-V's outer waters. All methods share their arrangements, which scatter by about 6 kJ/mol a solute, so small differences between members may be chance. Against 183 pKa values of complexes and oxoacids that were measured, or follow from measured constants, ωB97M-V's values with 12 outer waters were 1.6 powers of ten off on average (26% of their mean size), with a mean error of −0.3. The other methods' average misses were: PBE0-D3(BJ) 2.2, r²SCAN-D4 2.6, CCSD(T) 2.1 (on 81). Between like-charged cases that differ only in the ion or the ligand, the 1548 changes were off by 55% of their measured mean size, and 90% of the 1221 of a power of ten or more had the right sign. Within one oxidation state, the 563 changes were off by 80% of their measured mean size, and 85% of the 362 of a power of ten or more had the right sign. The check of ωB97M-V, whose marks were 2 powers of ten, 50% and 85%, was missed. "], "members": [{"member": "Cu", "note": "[Cu(HSO₄)(H₂O)₃] ⇌ [Cu(SO₄)(H₂O)₂]⁻ + H₂O + H⁺. Its record lists a doubt.", "ωB97M-V": 0.1, "PBE0-D3(BJ)": -0.4, "r²SCAN-D4": -1.3}, {"member": "Ag", "note": "[Ag(HSO₄)(H₂O)₃] ⇌ [Ag(SO₄)(H₂O)₃]⁻ + H⁺. Its record lists a doubt.", "ωB97M-V": 1.5, "PBE0-D3(BJ)": 1.8, "r²SCAN-D4": 1.0, "CCSD(T)": 2.2}, {"member": "Au", "note": "[Au(HSO₄)(H₂O)] ⇌ [Au(SO₄)(H₂O)]⁻ + H⁺. Its record lists a doubt.", "ωB97M-V": -3.2, "PBE0-D3(BJ)": -2.8, "r²SCAN-D4": -3.7, "CCSD(T)": -3.6}], "agreement": {"margin": 0.5, "all methods": {"on_each_member's_sign": {"agree": 2, "disagree": 0, "too_close_to_tell": 1}, "on_each_pair's_order": {"agree": 3, "disagree": 0}}, "PBE0-D3(BJ) against ωB97M-V": {"on_each_member's_sign": {"agree": 2, "disagree": 0, "too_close_to_tell": 1}, "on_each_pair's_order": {"agree": 3, "disagree": 0}, "mean_difference": 0.0667, "mean_absolute_difference_as_percent_of_the_mean_size": 25.0, "mean_absolute_difference_in_changes_between_members_as_percent_of_their_mean_size": 19.1}, "r²SCAN-D4 against ωB97M-V": {"on_each_member's_sign": {"agree": 2, "disagree": 0, "too_close_to_tell": 1}, "on_each_pair's_order": {"agree": 3, "disagree": 0}, "mean_difference": -0.8, "mean_absolute_difference_as_percent_of_the_mean_size": 50.0, "mean_absolute_difference_in_changes_between_members_as_percent_of_their_mean_size": 19.1}, "CCSD(T) against ωB97M-V": {"on_each_member's_sign": {"agree": 2, "disagree": 0}, "on_each_pair's_order": {"agree": 1, "disagree": 0}, "mean_difference": 0.15, "mean_absolute_difference_as_percent_of_the_mean_size": 23.4, "mean_absolute_difference_in_changes_between_members_as_percent_of_their_mean_size": 23.4}}}, {"quantity": "pKa, with no outer waters", "methods_and_checks": ["Single points in def2-TZVPD and SMD water, with any CCSD(T) in a local approximation (DLPNO) and near its basis limit, on B3LYP-D4's structures and vibrations of the lowest forms that a learned potential proposed, at 25 °C. Each species' form was chosen by ωB97M-V, allowing for outer waters, and so needn't be its lowest without them, or in another method. Against 184 pKa values of complexes and oxoacids that were measured, or follow from measured constants, ωB97M-V's values with no outer waters were 3.7 powers of ten off on average (61% of their mean size), with a mean error of −1.6. The other methods' average misses were: PBE0-D3(BJ) 3.7, r²SCAN-D4 3.6, LC-ωPBE-D3(BJ) 3.8, CCSD(T) 4.3 (on 98). Between like-charged cases that differ only in the ion or the ligand, the 1583 changes were off by 91% of their measured mean size, and 87% of the 1256 of a power of ten or more had the right sign. Within one oxidation state, the 564 changes were off by 118% of their measured mean size, and 85% of the 363 of a power of ten or more had the right sign. The check of ωB97M-V, whose marks were 2 powers of ten, 50% and 85%, was missed. "], "members": [{"member": "Cu", "note": "[Cu(HSO₄)(H₂O)₃] ⇌ [Cu(SO₄)(H₂O)₃]⁻ + H⁺. Its record lists a doubt.", "ωB97M-V": -0.4, "PBE0-D3(BJ)": 2.4, "r²SCAN-D4": 1.2, "LC-ωPBE-D3(BJ)": 2.1, "CCSD(T)": 2.2}, {"member": "Ag", "note": "[Ag(HSO₄)(H₂O)₃] ⇌ [Ag(SO₄)(H₂O)₃]⁻ + H⁺. Its record lists a doubt.", "ωB97M-V": 0.5, "PBE0-D3(BJ)": 3.3, "r²SCAN-D4": 2.0, "LC-ωPBE-D3(BJ)": 3.1, "CCSD(T)": 2.8}, {"member": "Au", "note": "[Au(HSO₄)(H₂O)] ⇌ [Au(SO₄)(H₂O)]⁻ + H⁺. Its record lists a doubt.", "ωB97M-V": -3.3, "PBE0-D3(BJ)": -0.9, "r²SCAN-D4": -2.3, "LC-ωPBE-D3(BJ)": -0.8, "CCSD(T)": -2.0}], "agreement": {"margin": 0.5, "all methods": {"on_each_member's_sign": {"agree": 1, "disagree": 0, "too_close_to_tell": 2}, "on_each_pair's_order": {"agree": 3, "disagree": 0}}, "PBE0-D3(BJ) against ωB97M-V": {"on_each_member's_sign": {"agree": 1, "disagree": 0, "too_close_to_tell": 2}, "on_each_pair's_order": {"agree": 3, "disagree": 0}, "mean_difference": 2.67, "mean_absolute_difference_as_percent_of_the_mean_size": 190.5, "mean_absolute_difference_in_changes_between_members_as_percent_of_their_mean_size": 10.5}, "r²SCAN-D4 against ωB97M-V": {"on_each_member's_sign": {"agree": 1, "disagree": 0, "too_close_to_tell": 2}, "on_each_pair's_order": {"agree": 3, "disagree": 0}, "mean_difference": 1.37, "mean_absolute_difference_as_percent_of_the_mean_size": 97.6, "mean_absolute_difference_in_changes_between_members_as_percent_of_their_mean_size": 15.8}, "LC-ωPBE-D3(BJ) against ωB97M-V": {"on_each_member's_sign": {"agree": 1, "disagree": 0, "too_close_to_tell": 2}, "on_each_pair's_order": {"agree": 3, "disagree": 0}, "mean_difference": 2.53, "mean_absolute_difference_as_percent_of_the_mean_size": 181.0, "mean_absolute_difference_in_changes_between_members_as_percent_of_their_mean_size": 2.6}, "CCSD(T) against ωB97M-V": {"on_each_member's_sign": {"agree": 1, "disagree": 0, "too_close_to_tell": 2}, "on_each_pair's_order": {"agree": 3, "disagree": 0}, "mean_difference": 2.07, "mean_absolute_difference_as_percent_of_the_mean_size": 147.6, "mean_absolute_difference_in_changes_between_members_as_percent_of_their_mean_size": 34.2}}}]}